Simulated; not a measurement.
{"formula": "ZrOSe", "space_group": "P2_13", "property": "orbital make-up of the electronic states", "method": {"name": "r²SCAN, with Löwdin's projections of the states", "program": "our DFT code", "known_error": "In our tests on 61 crystals, our DFT code and VASP agreed within 0.05 eV on a centre and 1 point on a share nine times in ten, but another choice of orbitals often changes a share by 10 to 60% of itself, and typically moves a centre by 0.1 eV, or by 0.3 for an early metal's d and 0.7 for a metal's p."}, "notes": ["Our DFT code projects the states on free atoms' orbitals, made orthogonal by Löwdin's method, and our own script averages over energy, so counts and shares are approximate.", "A shell's centre is the mean energy of the middle 80% of its filled states, over all its element's atoms, and its marks are the means around their 10% and 90% points. Its count includes its share of the bonds, so a formally empty shell has one too.", "What a shell has below the lowest energy that is counted, as in the 2s bands of N, O and F, is left out, so its count can be short.", "Energies are from the valence-band top, and states are counted down to −12 eV. A shell may have gaps between its marks, so its centre is a mean and needn't be a level. Weight in a distant band can pull a mark far out, and the centre too.", "The shares of the highest filled and the lowest empty state are means over any states that are degenerate with them. Those within 0.3 eV can differ, since a flatter band nearby can outweigh that state.", "The rest of the states lies in shells that aren't named, such as most elements' outer s, or in no orbital, as between the atoms. Most metals' empty p shells aren't projected on, so their neighbours' counts and shares take in part of that weight.", "These states are calculated without spin–orbit coupling, which would split Se 4p.", "The remaining notes are on the crystal's structure and ground state.", "The gap in r²SCAN is typically 20 to 30% too narrow, by our tests."], "structure": {"cell": {"a": 5.845}, "sites": [["Zr", "4a", 0.0779, 0.0779, 0.0779], ["O", "4a", 0.6504, 0.6504, 0.6504], ["Se", "4a", 0.3413, 0.3413, 0.3413]], "relaxed_in": "r²SCAN", "starting_structure": "a calculated one from the Materials Project"}, "values": {"filled_shells": {"Zr 4d": {"electrons_per_atom": 2.0, "centre_eV": -3.6, "lower_mark_eV": -5.3, "upper_mark_eV": -1.1}, "O 2p": {"electrons_per_atom": 4.9, "centre_eV": -4.21, "lower_mark_eV": -5.3, "upper_mark_eV": -1.7}, "Se 4p": {"electrons_per_atom": 4.6, "centre_eV": -1.94, "lower_mark_eV": -4.6, "upper_mark_eV": -0.6}}, "shares_within_0.3_eV_of_the_valence_band_top_percent": {"Se 4p": 76, "O 2p": 13, "Zr 4d": 8, "the rest": 3}, "shares_within_0.3_eV_of_the_conduction_band_bottom_percent": {"Zr 4d": 84, "Se 4p": 6, "O 2p": 4, "the rest": 6}, "shares_of_the_highest_filled_state_percent": {"Se 4p": 78, "O 2p": 14, "Zr 4d": 6, "the rest": 2}, "shares_of_the_lowest_empty_state_percent": {"Zr 4d": 86, "Se 4p": 5, "O 2p": 3, "the rest": 5}}, "ground_state": {"method": "r²SCAN", "program": "our DFT code", "energy_above_hull_meV_per_atom": 34, "magnetic_order": "none"}, "notes_on_the_results": {"notes": ["The remaining notes are on the crystal's structure and ground state.", "An estimate puts this formula's other structure higher. It rests on a stored DFT result in our DFT code's r²SCAN+rVV10, shifted by a fit to the scale of our DFT code's r²SCAN. Only the shift depends on a structure that a learned potential relaxed."]}, "run_times": {"this_property": ["Our DFT code, r²SCAN single point with density of states (12 atoms, 5×5×5 k-mesh, 10×10×10 k-mesh for the density of states): 16 s on 16 vCPUs (AMD EPYC)."]}}